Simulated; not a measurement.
{"formula": "Na2RhNpSe4", "space_group": "P2/m", "property": "relaxed structure and formation energy", "method": {"name": "r²SCAN", "program": "dft", "known_error": "On compounds of Pa to Cm in our tests, with or without rVV10, it missed over 50 measured formation enthalpies by 0.07 to 0.08 eV per atom and 147 volumes by 2.2% on average."}, "notes": ["A learned potential took the relaxation's first steps, and DFT finished it. No distortion of lower symmetry was looked for, except any that an order of spins or orbitals brings, so the crystal may be unstable against one.", "The values with spin–orbit coupling rest on a further run, with no atom moved and the spins started along c. All the others leave it out. With Pa to Cm we haven't tested the coupling's effect on the formation energy against measurement, and it can differ much between functionals and between programs.", "The hull is built from a list of measured and predicted phases of these elements, in the same method. Most of those were relaxed by a learned potential and then loosely by DFT, which in a few left the potential's cell as it was.", "In our tests the cohesive energies of 22 transition metals missed by 0.4 eV per atom on average, and a compound carries its elements' errors in proportion.", "In our tests the cohesive energies of Th to Cm missed by up to 1 eV per atom.", "A label such as Na1 counts that element's sites, in the structure's order.", "The formation energy is relative to bcc Na, fcc Rh, α-Np and trigonal Se.", "Our list of phases has no other structure of this formula, so none was compared.", "A partly filled 5f shell has several states in r²SCAN, and a calculation can end in one that is up to 0.1 eV per atom above the lowest, with another gap and another ranking of the magnetic orders.", "The moments on neptunium are the spins alone, without the orbital moment, which opposes the spin and is usually as large or larger. The real moments on neptunium, and their order, may be quite different, or they may vanish.", "Neptunium has no stable isotope, so this crystal is radioactive.", "Its two gaps alone don't show whether spin–orbit coupling has inverted the bands.", "r²SCAN can choose the wrong magnetic order, or give one to a crystal that really has none."], "values": {"formation_energy_eV_per_atom": -1.226, "energy_above_hull_meV_per_atom": 98, "cohesive_energy_eV_per_atom": 3.98, "band_gap_eV": 0.15, "gap_is_direct": false, "least_direct_gap_eV": 0.29, "density_g_per_cm3": 6.27, "volume_Å3_per_atom": 23.24, "magnetic_order": "antiferromagnetic", "kind_of_order_is_decided_in_this_method": true, "net_moment_μB_per_formula_unit": 0.0, "formation_energy_with_spin_orbit_eV_per_atom": -1.208, "band_gap_with_spin_orbit_eV": 0.07, "dimensions_of_bonding": 3, "is_polar": false, "nearest_neighbours_Å": {"Rh–Se": 2.62, "Np–Se": 2.83, "Na–Se": 2.89}, "neighbours": {"Na1": "6 Se at 2.89 Å [NaSe₆ octahedron, angles 76 to 104°]", "Na2": "6 Se (2 at 3.04 and 4 at 3.15 Å) [NaSe₆ octahedron, angles 79 to 101°]", "Rh": "6 Se (4 at 2.62 and 2 at 2.64 Å) [RhSe₆ octahedron, angles 80 to 100°]", "Np": "6 Se (2 at 2.83 and 4 at 2.87 Å) [NpSe₆ octahedron, angles 86 to 94°]", "Se1": "2 Rh at 2.62 Å, 1 Np at 2.83 Å and 3 Na (1 at 2.89 and 2 at 3.15 Å)", "Se2": "1 Rh at 2.64 Å, 2 Np at 2.87 Å and 3 Na (2 at 2.89 and 1 at 3.04 Å)"}, "shortest_distances_of_other_pairs_Å": {"Na–Na": 3.85, "Rh–Np": 3.85}, "lowest_mixture_of_other_formulas": [{"formula": "NaNpSe2", "space_group": "R-3m", "share_of_atoms": 0.5, "formation_energy_eV_per_atom": -1.793, "structure_is_from": "OQMD"}, {"formula": "NaRhSe2", "space_group": "P-3m1", "share_of_atoms": 0.5, "formation_energy_eV_per_atom": -0.854, "structure_is_from": "Alexandria"}], "energy_above_that_mixture_meV_per_atom": 98}, "structure": {"cell": {"a": 6.571, "b": 4.008, "c": 7.429, "beta": 108.18}, "sites": [["Na", "1a", 0, 0, 0], ["Na", "1e", 0.5, 0.5, 0], ["Rh", "1f", 0, 0.5, 0.5], ["Np", "1g", 0.5, 0, 0.5], ["Se", "2m", 0.2029, 0, 0.7056], ["Se", "2n", 0.2311, 0.5, 0.2667]], "relaxed_in": "r²SCAN", "before_relaxation": {"source": "a calculated one from the Alexandria database", "space_group": "P2/m", "cell": {"a": 6.427, "b": 4.033, "c": 7.542, "beta": 108.59}, "sites": [["Na", "1a", 0, 0, 0], ["Na", "1e", 0.5, 0.5, 0], ["Rh", "1f", 0, 0.5, 0.5], ["Np", "1g", 0.5, 0, 0.5], ["Se", "2m", 0.21, 0, 0.7068], ["Se", "2n", 0.2379, 0.5, 0.2724]]}}, "notes_on_the_results": {"notes": ["Through its 6 Se, Na1 shares edges with 6 Na, 4 Rh and 2 Np, and corners with 6 Np. Through its 6 Se, Na2 shares edges with 6 Na, 2 Rh and 4 Np, and corners with 6 Rh. Through its 6 Se, Rh shares edges with 6 Na, 2 Rh and 4 Np, and corners with 6 Na. Through its 6 Se, Np shares edges with 6 Na, 4 Rh and 2 Np, and corners with 6 Na.", "Its gap is called direct or indirect in the zone of the magnetic cell, which is twice as large as the crystal's primitive cell and folds its bands. r²SCAN puts the filled 5f levels of neptunium too high and the empty ones too low, so the real gap may be much wider than r²SCAN's.", "A run with spin–orbit coupling can settle in several states, so it was started both afresh and from the saved density of a run without the coupling. The start from the density gives the values with the coupling, since it ended 114 meV per Np atom below the fresh start, which had no gap, or one under 0.05 eV. These starts can't rule out a still lower state. Each run that read the density was on the DFT code, and its time includes a repeat of the run that saved it."]}, "run_times": {"relaxation_and_ground_state": ["The learned potential PET-OMat, first guess at the structure, which DFT may not use (8 atoms): 12 s on 4 vCPUs (AMD EPYC).", "r²SCAN single point, 3 runs (8 atoms, spin-polarised): from 30 s (48 k-points) to 80 s (180 k-points, light settings) on 4 vCPUs (AMD EPYC), summing to 2.8 min.", "r²SCAN single point, 21 runs (spin-polarised): from 15 s (8 atoms, 200 k-points, light settings) to 14 min (16 atoms, 288 k-points) on 16 vCPUs (AMD EPYC), summing to 28 min.", "r²SCAN relaxation, 2 runs (spin-polarised): 79 s (8 atoms, 210 k-points, 6 steps) and 6.3 min (16 atoms, 288 k-points, 5 steps) on 16 vCPUs (AMD EPYC).", "r²SCAN single point with band energies, 4 runs (16 atoms, spin-polarised): from 24 s (36 k-points, bands at 14 k-points) to 2.0 min (288 k-points, bands at 128 k-points) on 16 vCPUs (AMD EPYC), summing to 5.0 min.", "r²SCAN+SOC single point with band energies (16 atoms, 36 k-points, bands at 14 k-points): 2.8 min on 16 vCPUs (AMD EPYC).", "r²SCAN+SOC single point with band energies, 2 runs (16 atoms, 36 k-points): 16 min (bands at 14 k-points) and 94 min (with a search for the band edges over many further k-points) on 4 vCPUs (Intel Xeon).", "Together these used 19 vCPU-hours."]}}